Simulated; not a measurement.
{"formula": "K4AgBr5", "space_group": "I4", "property": "orbital make-up of the electronic states", "method": {"name": "r²SCAN+rVV10, with Löwdin's projections of the states", "program": "our DFT code", "known_error": "In our tests on 61 crystals, our DFT code and VASP agreed within 0.05 eV on a centre and 1 point on a share nine times in ten, but another choice of orbitals often changes a share by 10 to 60% of itself, and typically moves a centre by 0.1 eV, or by 0.3 for an early metal's d and 0.7 for a metal's p."}, "notes": ["Our DFT code projects the states on free atoms' orbitals, made orthogonal by Löwdin's method, and our own script averages over energy, so counts and shares are approximate.", "A shell's centre is the mean energy of the middle 80% of its filled states, over all its element's atoms, and its marks are the means around their 10% and 90% points. Its count includes its share of the bonds, so a formally empty shell has one too.", "Energies are from the valence-band top, and states are counted down to −12 eV, or −17 for K 3p and Br 4p. A shell may have gaps between its marks, so its centre is a mean and needn't be a level. Weight in a distant band can pull a mark far out, and the centre too.", "The shares of the highest filled and the lowest empty state are means over any states that are degenerate with them. Those within 0.3 eV can differ, since a flatter band nearby can outweigh that state.", "These states are calculated without spin–orbit coupling, which would split Br 4p.", "The remaining notes are on the crystal's structure and ground state.", "r²SCAN+rVV10 puts Cu's and Ag's filled d levels too high, so such a compound's gap is typically 1 to 2 eV too narrow, and can close."], "caution": "Some of these results are doubtful; see the notes after them.", "structure": {"cell": {"a": 10.019, "c": 6.46}, "sites": [["K", "8c", 0.0933, 0.2992, 0], ["Ag", "2a", 0, 0, 0.454], ["Br", "2a", 0, 0, 0.0157], ["Br", "8c", 0.0916, 0.2767, 0.5008]], "relaxed_in": "r²SCAN+rVV10", "starting_structure": "a calculated one from the Alexandria database"}, "values": {"filled_shells": {"K 3p": {"electrons_per_atom": 6.0, "centre_eV": -12.36, "lower_mark_eV": -12.5, "upper_mark_eV": -12.2}, "Ag 4d": {"electrons_per_atom": 10.0, "centre_eV": -1.69, "lower_mark_eV": -2.6, "upper_mark_eV": -0.3}, "Br 4p": {"electrons_per_atom": 5.7, "centre_eV": -1.59, "lower_mark_eV": -2.5, "upper_mark_eV": -0.7}}, "shares_within_0.3_eV_of_the_valence_band_top_percent": {"Br 4p": 57, "Ag 4d": 41, "the rest": 2}, "shares_within_0.3_eV_of_the_conduction_band_bottom_percent": {"Br 4p": 8, "the rest": 92}, "shares_of_the_highest_filled_state_percent": {"Br 4p": 59, "Ag 4d": 40, "the rest": 1}, "shares_of_the_lowest_empty_state_percent": {"Br 4p": 5, "the rest": 95}}, "ground_state": {"method": "r²SCAN+rVV10", "program": "our DFT code", "energy_above_hull_meV_per_atom": 30, "magnetic_order": "none"}, "notes_on_the_results": {"notes": ["The highest energy at which K 3p holds most of the states is −12.11 eV, and the next band begins 9.20 eV above that.", "The rest of the states lies in shells that aren't named, such as most elements' outer s, or in no orbital, as between the atoms. At the conduction-band bottom it is so large that the named shells are a poor description. Most metals' empty p shells aren't projected on, so their neighbours' counts and shares take in part of that weight."]}, "run_times": {"this_property": ["Our DFT code, r²SCAN+rVV10 single point with density of states (10 atoms, 5×5×5 k-mesh, 10×10×10 k-mesh for the density of states): 60 s on 16 vCPUs (Intel Xeon)."]}}